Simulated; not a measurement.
{"material": "amorphous Si₆₁Al₃₉ oxide", "family": "silicate glasses and oxynitrides", "design": {"base": "Si", "second": "Al", "second_percent": 39, "third": null, "third_percent": 0, "fourth": null, "fourth_percent": 0, "nitrogen": 0}, "nominal_atomic_percent": {"Al": 13.9, "O": 64.35, "Si": 21.75}, "method": "One cell of this glass, which learned potentials quenched from the melt and DFT then relaxed. One cell's values scatter about the glass's. Springs kept the hot anions from pairing. So fast a quench leaves more disorder than a real glass has, and the composition may really crystallise or unmix. VASP then calculated the cells in r²SCAN+rVV10 at one k-point, without spin. A cell counts as relaxed if no force is over 0.15 eV/Å. A learned potential proposes how the ions follow a strain or a field, and directions in which it slides are pinned. That can leave one cell's modulus a fifth too high. The moduli are Voigt's averages, an upper bound. Neighbours are counted within 1.32 times the cation's usual distance to its three nearest anions, and their means are over the cations. The mean bond length averages each kind of bond's median. The formation energy is from the elements' crystals and molecules, whose runs had their own cutoff and k-meshes, with no correction. The electrons' responses are plain r²SCAN's. The spectrum is of independent electrons on a finer mesh, with the empty bands raised by HSE06's shift. Tauc's line is fitted where α is 30,000 to 200,000 per cm, and no gap is given where it ends well below the cells' lowest transitions. The index is at 633 nm, from ε∞ in a finite field, with that spectrum's dispersion.", "check_against_measurements": {"summary": "Against measurements on dense films and bulk glasses of oxides and oxynitrides, this method's mean error, and its root-mean-square error in a change, were: density 1% low and 5% (45 cases); Young's modulus 18% low and 21% (29 cases); index 1% high and 3% (34 cases); dielectric constant κ 3% low and 37% (76 cases); Tauc gap 13% low and 23% (31 cases, and 1 with no value). Over amorphous materials of all sorts, they were 1% high and 2% for 50 bond lengths, and 1% high and 13% for 53 coordination numbers. No formation energy or thermal conductivity was compared.", "properties": {"density": {"bar": "met", "least_change_taken_as_resolved": "12%"}, "Young's modulus": {"bar": "missed, with an error in a change of 21% (23% among films), against a bar of 11% and 64% for predicting no change", "least_change_taken_as_resolved": "26%"}, "refractive index": {"bar": "missed, with an error in a change of 4.1% among films, against a bar of 3.5% and 19% for predicting no change", "least_change_taken_as_resolved": "7%"}, "dielectric constant κ": {"bar": "missed, with an error in a change of 37% (45% among films), against a bar of 15% and 90% for predicting no change", "least_change_taken_as_resolved": "45%"}, "Tauc gap": {"bar": "missed, with an error in a change of 23%, against a bar of 9% and 39% for predicting no change", "least_change_taken_as_resolved": "26%"}, "mean bond length": {"bar": "missed, with an error in a change of 2.7% among films, against a bar of 2% and 22% for predicting no change", "least_change_taken_as_resolved": "4%"}, "mean coordination number": {"bar": "missed, with an error in a change of 13% (15% among films), against a bar of 10% and 69% for predicting no change", "least_change_taken_as_resolved": "17%"}}}, "atoms_in_the_cell": {"Al": 14, "O": 65, "Si": 22}, "density_g_per_cm3": 2.47, "youngs_modulus_gpa": 71.932, "mean_coordination": 4.083, "mean_bond_length_angstrom": 1.679, "formation_energy_ev_per_atom": -2.994, "static_dielectric_constant": 5.6, "refractive_index": 1.528, "tauc_gap_ev": 6.449, "bulk_modulus_gpa": 49.151, "shear_modulus_gpa": 28.634, "electronic_dielectric_constant": 2.306, "hse06_gap_between_levels_at_gamma_ev": 5.906, "failures": [], "structure_from_the_learned_potential": {"cubic_cell_side_angstrom": 11.114, "positions_angstrom": {"Al": [[3.371, 2.435, 5.479], [9.554, 8.868, 7.846], [7.865, 1.39, 8.788], [6.729, 7.312, 7.156], [1.649, 3.724, 3.76], [7.332, 4.97, 1.457], [6.364, 9.934, 9.852], [0.914, 5.209, 1.689], [0.692, 0.724, 4.214], [7.014, 9.289, 2.875], [1.022, 6.851, 3.868], [7.26, 10.442, 6.913], [1.87, 7.201, 0.393], [9.389, 10.992, 10.555]], "O": [[0.428, 7.776, 10.674], [4.886, 10.086, 10.692], [6.467, 6.125, 0.416], [10.816, 3.036, 0.289], [3.788, 5.413, 6.858], [3.343, 5.51, 9.318], [10.577, 10.635, 3.215], [10.997, 8.116, 4.282], [1.603, 3.34, 9.215], [8.285, 3.976, 0.388], [5.713, 6.507, 8.303], [0.61, 5.103, 3.56], [10.586, 10.027, 7.138], [8.89, 7.2, 11.098], [7.393, 3.637, 7.135], [0.844, 5.627, 8.41], [2.073, 6.614, 5.214], [6.384, 10.747, 5.525], [6.536, 1.973, 4.38], [9.817, 4.641, 9.503], [3.101, 4.173, 4.676], [9.102, 0.158, 1.122], [11.097, 1.56, 7.849], [7.502, 6.125, 6.179], [2.164, 0.826, 9.042], [4.925, 2.791, 6.187], [10.542, 0.958, 5.395], [4.19, 0.714, 4.569], [8.221, 6.228, 2.365], [8.747, 1.826, 3.144], [6.299, 1.613, 8.175], [10.066, 8.24, 1.953], [8.53, 9.371, 3.759], [8.398, 3.908, 4.785], [9.907, 7.154, 8.563], [6.864, 3.804, 2.629], [3.698, 8.83, 8.709], [2.256, 10.0, 10.716], [7.096, 8.721, 1.222], [6.296, 8.089, 3.877], [5.882, 10.082, 8.071], [9.049, 2.112, 9.786], [3.892, 9.074, 4.278], [8.629, 0.515, 7.347], [0.056, 1.606, 2.443], [7.937, 8.761, 7.169], [9.57, 9.295, 9.637], [1.618, 5.411, 11.056], [9.711, 5.005, 6.885], [6.896, 8.273, 9.829], [5.206, 3.938, 8.537], [2.357, 2.306, 6.875], [11.069, 0.158, 10.379], [4.537, 6.418, 4.57], [1.832, 2.107, 4.332], [7.721, 11.063, 9.843], [3.564, 10.281, 6.553], [5.246, 8.24, 6.392], [6.161, 10.829, 2.944], [1.658, 3.559, 1.936], [1.812, 10.58, 4.544], [1.639, 6.839, 2.118], [3.406, 7.814, 0.002], [1.87, 1.355, 0.505], [10.459, 5.637, 1.206]], "Si": [[4.985, 7.953, 4.679], [9.703, 0.759, 2.444], [9.459, 6.784, 1.586], [4.571, 5.396, 8.276], [7.084, 7.557, 0.133], [1.534, 2.046, 8.183], [9.452, 3.471, 10.591], [0.835, 2.351, 1.186], [3.346, 5.668, 5.361], [1.535, 0.277, 10.419], [10.307, 0.498, 6.893], [8.215, 4.689, 6.196], [10.36, 5.491, 8.268], [5.885, 0.52, 4.286], [5.891, 2.983, 7.425], [10.083, 7.84, 10.139], [3.612, 9.189, 10.335], [3.315, 10.425, 4.947], [10.029, 9.038, 3.396], [1.866, 4.915, 9.496], [4.518, 9.379, 7.457], [7.641, 2.929, 3.699]]}}, "structure_relaxed_by_dft": {"cubic_cell_side_angstrom": 11.103, "positions_angstrom": {"Al": [[3.364, 2.429, 5.464], [9.549, 8.86, 7.842], [7.871, 1.4, 8.773], [6.739, 7.313, 7.15], [1.651, 3.715, 3.755], [7.296, 4.98, 1.47], [6.356, 9.935, 9.838], [0.912, 5.203, 1.691], [0.691, 0.722, 4.196], [7.015, 9.288, 2.872], [1.023, 6.84, 3.87], [7.246, 10.449, 6.919], [1.874, 7.193, 0.404], [9.373, 10.901, 10.563]], "O": [[0.426, 7.748, 10.669], [4.875, 10.083, 10.673], [6.432, 6.136, 0.432], [10.793, 3.045, 0.287], [3.785, 5.41, 6.864], [3.359, 5.497, 9.328], [10.58, 10.618, 3.212], [10.977, 8.094, 4.281], [1.599, 3.338, 9.206], [8.271, 4.021, 0.399], [5.731, 6.488, 8.289], [0.612, 5.093, 3.565], [10.589, 10.022, 7.146], [8.868, 7.177, 11.09], [7.379, 3.646, 7.107], [0.867, 5.63, 8.387], [2.076, 6.614, 5.214], [6.369, 10.724, 5.524], [6.552, 1.96, 4.393], [9.833, 4.696, 9.526], [3.092, 4.17, 4.68], [9.088, 0.114, 1.131], [11.079, 1.579, 7.832], [7.537, 6.144, 6.171], [2.154, 0.82, 9.023], [4.916, 2.79, 6.165], [10.529, 0.954, 5.377], [4.187, 0.708, 4.568], [8.193, 6.23, 2.382], [8.739, 1.833, 3.122], [6.308, 1.59, 8.131], [10.034, 8.241, 1.949], [8.523, 9.39, 3.765], [8.403, 3.91, 4.767], [9.903, 7.145, 8.543], [6.835, 3.796, 2.628], [3.686, 8.801, 8.702], [2.233, 9.977, 10.697], [7.105, 8.729, 1.218], [6.305, 8.085, 3.873], [5.871, 10.069, 8.065], [9.011, 2.189, 9.745], [3.895, 9.057, 4.275], [8.626, 0.518, 7.331], [0.051, 1.595, 2.434], [7.929, 8.77, 7.172], [9.558, 9.261, 9.64], [1.611, 5.406, 11.05], [9.721, 4.969, 6.881], [6.887, 8.274, 9.813], [5.206, 3.917, 8.526], [2.353, 2.305, 6.858], [11.029, 0.166, 10.346], [4.545, 6.402, 4.57], [1.839, 2.097, 4.315], [7.729, 11.05, 9.82], [3.556, 10.26, 6.549], [5.249, 8.225, 6.387], [6.153, 10.817, 2.941], [1.649, 3.554, 1.933], [1.807, 10.566, 4.536], [1.632, 6.835, 2.126], [3.413, 7.805, 0.02], [1.848, 1.346, 0.492], [10.442, 5.629, 1.227]], "Si": [[4.994, 7.939, 4.676], [9.686, 0.744, 2.443], [9.435, 6.774, 1.596], [4.582, 5.382, 8.277], [7.068, 7.558, 0.132], [1.53, 2.048, 8.17], [9.431, 3.509, 10.582], [0.821, 2.35, 1.178], [3.347, 5.661, 5.365], [1.511, 0.268, 10.395], [10.3, 0.503, 6.882], [8.22, 4.69, 6.18], [10.368, 5.49, 8.253], [5.88, 0.517, 4.286], [5.888, 2.971, 7.401], [10.07, 7.8, 10.132], [3.602, 9.177, 10.327], [3.31, 10.408, 4.943], [10.019, 9.03, 3.398], [1.875, 4.913, 9.489], [4.512, 9.358, 7.453], [7.633, 2.927, 3.691]]}}, "run_times": ["melt and quench on the learned potential PET-MAD-S 1.6, 6 runs (101 atoms): 3,307 to 7,865 s each on 4 vCPUs (AMD EPYC, Intel Xeon).", "r²SCAN+rVV10 relaxation in VASP, 6 runs (101 atoms): 282 to 441 s each on 16 vCPUs (AMD EPYC).", "r²SCAN response to a field in VASP, 4 runs (101 atoms): 672 to 933 s each on 16 vCPUs (AMD EPYC, Intel Xeon).", "r²SCAN response to a field in VASP (again, by damped steps, as the Born charges had missed their sum rule), 3 runs (101 atoms): 926 to 2,044 s each on 16 vCPUs (AMD EPYC, Intel Xeon).", "r²SCAN+rVV10 force constants in VASP, 4 runs (101 atoms): 459 to 952 s each on 16 vCPUs (AMD EPYC).", "r²SCAN+rVV10 elastic constants in VASP, 6 runs (101 atoms): 678 to 1,161 s each on 16 vCPUs (AMD EPYC, Intel Xeon).", "HSE06 levels in VASP, 4 runs (101 atoms): 104 to 144 s each on 16 vCPUs (AMD EPYC, Intel Xeon).", "r²SCAN optical spectrum in VASP, 4 runs (101 atoms): 333 to 418 s each on 16 vCPUs (AMD EPYC, Intel Xeon)."]}